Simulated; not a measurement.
{"formula": "Tl2PbHfSe4", "space_group": "C2/c", "property": "electric field gradients and quadrupole couplings", "method": {"name": "r²SCAN+rVV10", "program": "dft", "known_error": "In our tests on 74 crystals, 83 quadrupole couplings of various elements lay typically 10% from the measured ones, and within 25% four times in five, though small ones can be far off."}, "notes": ["The gradients are for atoms at rest. Vzz is the tensor's principal value of largest size. A coupling is the size of eQVzz/h, for the isotope's tabulated quadrupole moment Q (Stone, IAEA, INDC(NDS)-0833, 2021). A site's number counts its element's sites in the structure's order.", "Spin–orbit coupling is left out, which can move the gradients at and beside Tl, Pb and Hf. In our tests it moved some heavy elements' by next to nothing, and Bi's in Bi₂Se₃ by over half.", "We haven't compared a gradient at Tl and Pb with measurement, so the known error doesn't cover it.", "The remaining notes are on the crystal's structure and ground state.", "Without spin–orbit coupling, the gap in r²SCAN+rVV10 of a compound of Pb, Bi or Po can be far wider than the real one, as it is in PbTe and Bi₂Te₃.", "With spin–orbit coupling a gap in r²SCAN+rVV10 is usually too narrow, so it needn't be nearer the real one than the gap without."], "caution": "Some of these results are doubtful; see the notes after them.", "values": {"sites": {"Tl": {"Vzz_1e21_V_per_m2": 5.7, "asymmetry": 0.97}, "Pb": {"Vzz_1e21_V_per_m2": 3.5, "asymmetry": 0.78}, "Hf": {"Vzz_1e21_V_per_m2": 1.48, "asymmetry": 0.97, "isotope": "177Hf", "quadrupole_coupling_size_MHz": 121, "highest_NQR_line_MHz": 23.3}, "Se1": {"Vzz_1e21_V_per_m2": 6.04, "asymmetry": 0.2}, "Se2": {"Vzz_1e21_V_per_m2": -6.22, "asymmetry": 0.66}}}, "structure": {"cell": {"a": 15.937, "b": 8.498, "c": 6.994, "beta": 109.15}, "sites": [["Tl", "8f", 0.248, 0.1261, 0.2282], ["Pb", "4e", 0, 0.8774, 0.25], ["Hf", "4e", 0, 0.3771, 0.25], ["Se", "8f", 0.0987, 0.3973, 0.0039], ["Se", "8f", 0.1088, 0.1582, 0.4667]], "relaxed_in": "r²SCAN+rVV10", "starting_structure": "a measured one from the Crystallography Open Database"}, "ground_state": {"method": "r²SCAN+rVV10", "program": "dft", "energy_above_hull_meV_per_atom": 0, "magnetic_order": "none"}, "notes_on_the_results": {"notes": ["Where the asymmetry is near 1, Vzz's sign and axis say little."]}, "run_times": {"this_property": ["r²SCAN+rVV10 single point with electric field gradients (16 atoms, 100 k-points): 22 s on 16 vCPUs (AMD EPYC)."]}}